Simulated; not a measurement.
{"formula": "PbEuTe2", "space_group": "P4/mmm", "property": "magnetocrystalline anisotropy and orbital moments", "method": {"name": "r²SCAN with spin–orbit coupling, by second variation with a local stand-in for r²SCAN's exchange–correlation kernel in the spins' response", "program": "dft", "known_error": "On insulators of Gd and Eu in our tests, the results that passed our checks missed the measured anisotropy by up to 0.4 meV for each such atom."}, "notes": ["The finest k-mesh has 432 points, with 155 empty bands and a smearing of 0.05 eV.", "In the calculated order, spins are opposed in half of the Eu–Eu pairs at 4.61 Å and in all at 6.52 Å. The real crystal's pattern can be another.", "The remaining notes are on the crystal's structure and ground state.", "r²SCAN can make the volume of a compound of divalent Eu 5% too small.", "r²SCAN puts europium's filled 4f states too high, so the real gap may be much wider than r²SCAN's.", "With spin–orbit coupling a gap in r²SCAN+rVV10 is usually too narrow, so it needn't be nearer the real one than the gap without.", "r²SCAN+rVV10 can choose the wrong magnetic order, or give one to a crystal that really has none."], "caution": "Some of these results are doubtful; see the notes after them.", "structure": {"cell": {"a": 4.607, "c": 6.527}, "sites": [["Pb", "1a", 0, 0, 0], ["Eu", "1d", 0.5, 0.5, 0.5], ["Te", "1b", 0, 0, 0.5], ["Te", "1c", 0.5, 0.5, 0]], "relaxed_in": "r²SCAN+rVV10", "starting_structure": "a calculated one from the Materials Project"}, "values": {"anisotropy_constant_MJ_per_m3": null}, "ground_state": {"method": "r²SCAN+rVV10", "program": "dft", "energy_above_hull_meV_per_atom": 5, "magnetic_order": "antiferromagnetic"}, "notes_on_the_results": {"notes": ["None of the figures below is given as a value, since in r²SCAN Eu's f shell has an orbital moment of 0.58 μB against its spin, so it isn't just half filled, and semilocal functionals misjudge f levels that lie so near the Fermi level.", "Spin–orbit coupling is added to the collinear state by second variation. In r²SCAN the spin moments within atomic spheres are Eu ±6.89 μB. Without spin–orbit coupling, and on a rough k-mesh, the gap is about 0.2 eV.", "The easiest direction comes out as c. Spins along a cost 3.61 meV per magnetic atom more, and along b, the hardest, 3.71. The barrier between the first two is K = 4.17 MJ/m³, to within about 1.50 from the k-points and their smearing. The order has less symmetry than the crystal, and this is for the domain whose spins are reversed by the shortest step along b and kept by that along a.", "Orbital moments within atomic spheres, in second variation, with the spins along c and then along a, and positive where parallel to the atom's spin: Eu −0.577 and −0.585 μB.", "Nor is the anisotropy settled, since in the self-consistent runs with spin–orbit coupling it has next to no gap."]}, "run_times": {"this_property": ["r²SCAN single point with force-theorem magnetic anisotropy (8 atoms, 54 k-points, spin-polarised): 1.8 min on 4 vCPUs (Intel Xeon).", "r²SCAN single point with force-theorem magnetic anisotropy (8 atoms, 54 k-points, 432-point k-mesh for the non-self-consistent bands, spin-polarised): 63 s on 16 vCPUs (Intel Xeon).", "pymatgen, Ewald sums of magnetic dipoles: 1 s on 4 vCPUs (Intel Xeon).", "r²SCAN+SOC single point (8 atoms, 432 k-points): 6.8 min on 16 vCPUs (Intel Xeon).", "Together these used 2.2 vCPU-hours."]}}